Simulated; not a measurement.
{"formula": "Cr8Mn", "space_group": "I4/mmm", "property": "Bader charges", "method": {"name": "r²SCAN, with Bader's analysis of the density", "program": "our DFT code", "known_error": "In our tests on over 100 crystals, our DFT code's and VASP's mean charges of an element differed by 0.01 e in the median, and by about 0.3 e at most, in perchlorates, where our DFT code's match a calculation with all the electrons."}, "notes": ["A Bader charge is not an oxidation state: in a salt it's usually smaller, and in an alloy it also counts how the atoms share the space.", "Our own script averages the atoms' charges, and gives any maximum of the density on a bond between two like atoms of a non-metal or metalloid to those atoms.", "Electrons between the atoms, as in an electride, count as an atom's unless the density has a maximum there.", "The remaining notes are on the crystal's structure and ground state.", "r²SCAN puts the magnetic metals Cr, Fe and Co too low in energy beside many of their compounds, so one that has been made can seem unstable, most of all where that element is among its competing phases.", "r²SCAN can give a metal moments that are too large, or that the real one lacks, and can choose the wrong order.", "r²SCAN's large moments on Cr made several metals' volumes over 5% too large in our tests."], "values": {"mean_charges_e": {"Cr": 0.02, "Mn": -0.13}, "mean_basin_volumes_Å3": {"Cr": 13.1, "Mn": 13.5}}, "structure": {"cell": {"a": 8.919, "c": 2.971}, "sites": [["Cr", "8h", 0.3325, 0.3325, 0], ["Cr", "8i", 0.3332, 0, 0], ["Mn", "2a", 0, 0, 0]], "relaxed_in": "r²SCAN", "starting_structure": "a calculated one from the Alexandria database"}, "ground_state": {"method": "r²SCAN", "program": "our DFT code", "energy_above_hull_meV_per_atom": 18, "magnetic_order": "antiferromagnetic"}, "run_times": {"this_property": ["Our DFT code, r²SCAN single point with Bader charges (18 atoms, 352 k-points, spin-polarised): 41 s on 16 vCPUs (AMD EPYC)."]}}